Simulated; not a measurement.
{"property": "energy of a planar fault", "host": "CdTe", "host_structure": "zinc-blende", "fault": "antiphase boundary on (1 1 0)", "condition": "+3% of normal strain", "series": ["The antiphase boundary on (1 1 0) in zinc-blende CdTe, by normal strain"], "definition": "The energy is the excess over the perfect crystal, for each unit of the fault's area. The two elements change places across the boundary, so that as built like atoms bond, as many of each. As it relaxed, its two sides moved 0.8 Å sideways from the ideal structure's. The strain lies along the normal, with the plane's lattice held, and the crystal free to shear. Every functional's energy is at r²SCAN's constant normal stress, and counts the work done against that, which is most of the strain's effect, so their agreement on it says little.", "method": "r²SCAN, with plane waves and PAW, in a periodic cell of 52 atoms with no vacuum, and two boundaries in its 62 Å. Its structure was searched for in the unstrained neutral crystal. The learned potential PET-MAD relaxed 4 shaken starts, and 4 in cells doubled in the plane. r²SCAN relaxed the ideal structure, the potential's lowest and a shake of the best, with the atoms and the cell's third vector free. No atom was added or removed. The best was then shaken and relaxed again with the normal strain, so a quite different form that this favours would be missed. The plane waves faded out smoothly about a cutoff of 390 eV, with Gaussian smearing of 0.01 eV, and energies are taken to zero width. It was relaxed on 6×4×1 k-points, and its energy is on 10×7×1. The DFT code's search for lower electronic states ran on each final structure, and included magnetic ones. HSE06, PBEsol and LDA repeated it as single points on r²SCAN's structures, at 300, 300 and 300 eV. The structures were scaled by 0.990 for PBEsol and 0.977 for LDA, which brings the pure host to that functional's own volume. HSE06 took the coarser mesh, and its energies add r²SCAN's change from that to the finer one. TASK gave band edges alone. There is no spin–orbit coupling, and no vibration or temperature. Neighbours are listed out to 3.46 Å, or to 1.22 times the nearest one's distance if that is more.", "known_errors": "Boundaries of this sort haven't been checked against measurements. Cells half as long again moved 14 faults' energies by 1.2 mJ/m² (0.5%) on average, and at most by 9 (2.5%). A search with about three times the starts changed none of 19 boundaries drawn at random. The effect of strain or of carriers hasn't been checked against measurements.", "fault_energy_mJ_per_m2": {"r2SCAN": 950, "HSE06": 971, "PBEsol": 868, "LDA": 903}, "agreement": "The methods agree on the sign. They span 103, or 11% of their mean size.", "band_edges": {"about": "These are one-electron levels of the repeated cell, with no exciton. Each shift is from the perfect crystal's edge, aligned by the atoms' potentials midway between faults, and a narrowing over the gap means that the bands overlap. r²SCAN looked for the edges at the crystal's valleys and along lines of the plane's zone, and the other functionals took its best k-points, which are in the cell's first two reciprocal vectors. A share is a level's within 4 Å of a fault's middle, where 31% of the atoms lie. A level that the fault binds weakly or repels depends on the faults' spacing. A shift away from the gap comes from the repetition, and a lone fault has none. Against 12 measured falls of an exciton's energy at stacking faults, HSE06's narrowing had a median error of 23% (0.03 eV). It was within 15% for six of seven faults in 4H-SiC and 78% too large for the (4,1) fault, and 31 to 52% too small in GaN, ZnO and GaAs. Other boundaries' levels weren't checked. Cells half as long again moved five narrowings by 0.02 eV (14%) on average, and more than doubled 3C-SiC's, which is polar.", "HSE06": {"perfect_gap_eV": 1.351, "narrowing_eV": 0.617, "last_filled_level": {"shift_eV": 0.451, "share_near_a_fault": 0.78, "k_in_the_plane": [0.125, 0.0]}, "first_empty_level": {"shift_eV": -0.167, "share_near_a_fault": 0.44, "k_in_the_plane": [0.0, 0.0]}}, "r2SCAN": {"perfect_gap_eV": 1.018, "narrowing_eV": 0.59, "last_filled_level": {"shift_eV": 0.401, "share_near_a_fault": 0.76, "k_in_the_plane": [0.125, 0.0]}, "first_empty_level": {"shift_eV": -0.189, "share_near_a_fault": 0.47, "k_in_the_plane": [0.0, 0.0]}}, "TASK": {"perfect_gap_eV": 1.825, "narrowing_eV": 0.881, "last_filled_level": {"shift_eV": 0.529, "share_near_a_fault": 0.81, "k_in_the_plane": [0.125, 0.0]}, "first_empty_level": {"shift_eV": -0.352, "share_near_a_fault": 0.64, "k_in_the_plane": [0.0, 0.0]}}, "agreement_on_the_narrowing": "The methods agree on the sign. They span 0.291, or 42% of their mean size."}, "at_the_fault_r2SCAN": {"energy_for_each_cell_of_the_plane_meV": 1802.6, "area_of_that_cell_ang2": 30.41, "on_the_coarser_mesh_mJ_per_m2": 949, "expansion_along_the_normal_ang": 0.172, "nearest_inequivalent_atoms": [{"element": "Te", "height_ang": -3.7, "neighbours_ang": "2 Cd at 2.839, 1 Cd at 2.858, 1 Cd at 2.934", "bader_charge_e": -0.63}, {"element": "Cd", "height_ang": -3.65, "neighbours_ang": "2 Te at 2.839, 1 Te at 2.897, 1 Te at 3.004", "bader_charge_e": 0.62}, {"element": "Te", "height_ang": -1.29, "neighbours_ang": "1 Te at 2.810, 2 Cd at 2.988, 1 Cd at 3.004", "bader_charge_e": -0.34}, {"element": "Cd", "height_ang": -1.02, "neighbours_ang": "1 Cd at 2.671, 1 Te at 2.934, 2 Te at 2.988", "bader_charge_e": 0.35}]}, "perfect_crystal_r2SCAN": {"space_group": "F-43m (216)", "unstrained_cell_to_which_the_indices_refer": {"a_ang": 6.558, "b_ang": 6.558, "c_ang": 6.558, "alpha": 90.0, "beta": 90.0, "gamma": 90.0}, "bulk_modulus_at_fixed_shape_and_sites_GPa": 40, "unstrained_gap_eV": 1.17, "stress_xx_yy_zz_GPa_tension_positive": [0.6, 1.0, 1.8], "atoms": [{"element": "Cd", "neighbours_ang": "2 Te at 2.860, 2 Te at 2.877", "bader_charge_e": 0.63}, {"element": "Te", "neighbours_ang": "2 Cd at 2.860, 2 Cd at 2.877", "bader_charge_e": -0.63}]}, "structure_r2SCAN": {"space_group": "Pmma (51)", "cell_ang": [[4.637, 0.0, 0.0], [0.0, 6.558, 0.0], [0.0, 0.0, 62.431]], "atoms_ang": ["Cd 2.317 3.681 1.028", "Te -0.001 5.356 1.016", "Cd -0.001 0.408 3.394", "Te 2.317 2.083 3.422", "Cd 2.317 3.679 5.826", "Te -0.001 5.354 5.774", "Cd -0.001 0.405 8.143", "Te 2.317 2.084 8.228", "Cd 2.317 3.761 10.590", "Te -0.001 5.399 10.536", "Cd -0.001 0.036 13.216", "Te 2.317 1.902 12.950", "Te 2.317 3.015 15.531", "Cd -0.001 4.881 15.265", "Te -0.001 -0.482 17.946", "Cd 2.317 1.156 17.892", "Te 2.317 2.833 20.253", "Cd -0.001 4.512 20.338", "Te -0.001 -0.437 22.707", "Cd 2.317 1.238 22.655", "Te 2.317 2.834 25.059", "Cd -0.001 4.509 25.087", "Te -0.001 -0.439 27.466", "Cd 2.317 1.236 27.454", "Te 2.317 2.836 29.848", "Cd -0.001 4.511 29.848", "Te -0.001 -0.439 32.231", "Cd 2.317 1.236 32.243", "Te 2.317 2.834 34.638", "Cd -0.001 4.509 34.609", "Te -0.001 -0.437 36.990", "Cd 2.317 1.238 37.041", "Te 2.317 2.833 39.444", "Cd -0.001 4.512 39.359", "Te -0.001 -0.482 41.751", "Cd 2.317 1.156 41.805", "Te 2.317 3.015 44.166", "Cd -0.001 4.881 44.432", "Cd -0.001 0.036 46.481", "Te 2.317 1.902 46.747", "Cd 2.317 3.761 49.107", "Te -0.001 5.399 49.161", "Cd -0.001 0.405 51.553", "Te 2.317 2.084 51.469", "Cd 2.317 3.679 53.871", "Te -0.001 5.354 53.922", "Cd -0.001 0.408 56.303", "Te 2.317 2.083 56.275", "Cd 2.317 3.681 58.669", "Te -0.001 5.356 58.681", "Cd -0.001 0.406 61.064", "Te 2.317 2.082 61.064"]}, "notes_on_the_results": {"doubts": ["This boundary is only metastable. In the neutral, unstrained crystal its r²SCAN energy exceeds that of two free faces on its plane."]}, "run_times": ["r²SCAN relaxation of the perfect crystal, in the DFT code (2 atoms): 9 s on 8 vCPUs (AMD EPYC).", "a search of a boundary's structures on the learned potential PET-MAD (52 atoms): 56 s on 16 vCPUs (AMD EPYC).", "r²SCAN relaxation of a fault, with single points of it and of the perfect crystal, in the DFT code (52 atoms): 870 s on 16 vCPUs (AMD EPYC).", "r²SCAN relaxation of a fault under its strain or carriers, with single points of it and of the perfect crystal, in the DFT code (52 atoms): 1,834 s on 16 vCPUs (Intel Xeon).", "HSE06 single points on r²SCAN's structures, in the DFT code (52 atoms): 2,104 s on 16 vCPUs (Intel Xeon).", "PBEsol search for the perfect crystal's volume, in the DFT code (2 atoms): 4 s on 8 vCPUs (AMD EPYC).", "PBEsol single points on r²SCAN's structures, in the DFT code (52 atoms): 475 s on 16 vCPUs (Intel Xeon).", "LDA search for the perfect crystal's volume, in the DFT code (2 atoms): 3 s on 8 vCPUs (AMD EPYC).", "LDA single points on r²SCAN's structures, in the DFT code (52 atoms): 572 s on 16 vCPUs (Intel Xeon).", "TASK single points on r²SCAN's structures, in the DFT code (52 atoms): 469 s on 32 vCPUs (Intel Xeon)."]}